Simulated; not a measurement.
{"material": "amorphous SiO₂/largely crystalline HfO₂ with an oxide layer of 75% Ta and 25% Ca", "family": "dipole layers between amorphous silica and largely crystalline hafnia", "design": {"dopant": "Ca", "codopant": "Ta", "share": 75}, "added_cations_1e14_per_cm2": {"Ca": 1.81, "Ta": 5.44}, "method": "Learned potentials made this structure. NEP89 quenched the two films, and PET-MAD relaxed them, and then, with every mass set to 25 u, melted the middle of the stack at 5000 K, held it at 3200 K for 4.5 ps, cooled it to 1400 K in 9 ps and then to 100 K, and relaxed it. r²SCAN at 500 eV (PAW, Γ point, dipole correction) then relaxed it for up to 12 steps, towards 0.12 eV/Å. Atoms tagged 0 stayed where the potentials put them, and those tagged 2 moved as one body. The undoped stacks' and crystalline oxides' values were calculated beforehand in the DFT code, with the same PAW files. A threshold shift is the vacuum step of a blank, which is the same stack with a layer of HfO₂, less this stack's.", "check_against_measurements": "This method missed its check: for six elements, differences between mean shifts were 0.32 V off, where 0.25 was allowed and predicting no change gives 0.44. That supports a large change's direction, and not its size. The other quantities are unchecked. No measured shift was compared for Ca.", "limits": "There is no silicon channel, gate metal or fixed charge, and the layer was put at the interface by hand. The potentials have no explicit long-range electrostatics. PET-MAD's energies favour large dipoles more than r²SCAN's do, so it probably exaggerates differences between layers. The slab's free faces can set its gap. The melt's height is fixed by an assumed volume for each oxide, which the added thickness mostly repeats.", "note": "This is one small glass. Its step scatters from glass to glass by 0.6 to 1.2 V, depending on the layer, so only the mean of many is a prediction. A state's shares are as the DFT code divides it among the atoms, and another division would give other shares.", "zero_of_the_shifts": "The blank only adds HfO₂ to HfO₂, which should shift nothing, yet its vacuum step lies 0.26 ± 0.05 V from that of the stack with no layer, for an unknown cause. So the zero of these shifts is unsure by about that much, and those from the blank were mostly more negative than the measured ones.", "threshold_shift_of_all_cells_V": {"mean": -0.268, "standard_error": 0.07, "cells": 128, "mean_from_the_stack_with_no_layer": -0.003}, "r2SCAN": {"vacuum_step_hafnia_less_silica_eV": -1.271, "slab_gap_eV": 3.869, "highest_filled_state_shares": {"O": 0.93, "Si": 0.01, "Hf": 0.03, "Ta": 0.01, "Ca": 0.01}, "lowest_empty_state_shares": {"O": 0.37, "Si": 0.0, "Hf": 0.19, "Ta": 0.42, "Ca": 0.01}, "threshold_shift_V": 0.296, "largest_force_left_eV_per_angstrom": 0.083, "dopants": {"Ca": {"effective_coordination_number": 3.58, "oxygen_bond_angstrom": 2.303, "share_of_its_oxygens_on_Si": 0.12, "share_of_its_oxygens_on_Hf": 0.62}, "Ta": {"effective_coordination_number": 4.78, "oxygen_bond_angstrom": 1.926, "share_of_its_oxygens_on_Si": 0.12, "share_of_its_oxygens_on_Hf": 0.69}}, "Si_O_Si_bridges": 43, "oxygens_on_one_Si": 9, "O_O_bonds": 0}, "structure_from_the_learned_potentials": {"cell_angstrom": [10.5, 10.5, 30.0], "elements": "O O O O O O Si O Si Si Si O O O O O Si Si Si O O O O O O Si Si Si O O O Si O O O O Si O O O O Si O O O O Si Si O O Si Si O O Si O O O O O Si Si Si Si O O O Si O O O Si O O Hf O O Hf O Hf O O O Hf O Hf O O O O Hf O Hf Hf Hf Hf O O O O O O Hf O O O Hf O Hf O O O O Hf O O Hf Hf O O O Hf O O Hf O Hf O O O Hf Hf O O O Hf Hf O O O O Hf O O Ta O O O Ta O Ca Ta O O Ta Ta O O O O O Ta O Ca O O O O O", "tags": "1011100110110100010100100110001000010111100100001000111100111110010101012111221222212211122121112112112221111211222212122112211221112212211122211111111111111111111111111", "positions_angstrom": [[7.74, 2.179, 10.417], [5.072, 6.774, 6.68], [5.427, 6.274, 10.341], [8.101, 4.052, 12.002], [0.952, 5.641, 12.549], [7.881, 7.636, 6.342], [1.552, 8.604, 6.685], [3.508, 7.922, 9.878], [3.878, 6.331, 9.875], [4.148, 9.952, 6.517], [6.94, 9.663, 10.55], [4.33, 8.751, 12.327], [2.979, 3.093, 6.587], [5.089, 2.507, 15.137], [3.766, 5.393, 8.409], [9.77, 1.144, 8.774], [4.413, 2.364, 6.818], [4.106, 9.176, 10.824], [8.202, 1.289, 9.178], [3.021, 5.787, 11.133], [1.189, 4.68, 8.169], [5.832, 3.13, 6.51], [1.26, 0.275, 12.592], [2.469, 7.542, 7.549], [9.342, 5.638, 5.621], [1.642, 6.612, 11.479], [2.067, 1.484, 13.367], [9.357, 4.074, 6.068], [6.7, 7.83, 8.534], [0.802, 9.751, 7.548], [0.938, 6.752, 10.021], [0.252, 5.694, 9.03], [4.373, 0.968, 5.97], [9.897, 6.681, 8.029], [2.63, 5.498, 6.086], [7.791, 5.705, 9.869], [3.447, 0.871, 8.971], [8.497, 1.68, 13.08], [0.616, 9.882, 10.167], [6.036, 2.434, 12.606], [9.035, 6.413, 12.045], [7.42, 2.819, 6.79], [1.883, 1.278, 8.788], [0.307, 6.232, 15.051], [0.444, 3.66, 5.98], [4.423, 2.023, 8.407], [1.805, 4.212, 6.712], [0.62, 0.262, 8.788], [6.976, 3.542, 16.963], [3.784, 10.035, 8.11], [9.432, 7.019, 6.489], [6.34, 7.835, 6.956], [5.503, 9.401, 10.005], [10.001, 4.702, 10.109], [6.787, 6.919, 9.843], [8.513, 5.428, 16.579], [8.34, 2.939, 5.382], [7.462, 1.465, 7.723], [7.499, 8.067, 10.919], [3.465, 0.188, 10.479], [5.149, 1.659, 13.781], [8.759, 5.137, 11.041], [8.56, 7.907, 12.304], [3.541, 6.37, 7.135], [8.438, 3.956, 7.466], [7.913, 10.21, 9.438], [2.795, 9.296, 5.812], [7.57, 2.508, 12.045], [5.598, 9.187, 6.392], [1.596, 3.003, 13.016], [0.24, 7.899, 5.946], [0.729, 9.514, 11.729], [7.814, 3.112, 22.6], [0.321, 1.588, 17.324], [2.76, 6.481, 20.527], [3.539, 6.73, 18.654], [7.813, 10.113, 22.6], [3.975, 1.358, 23.097], [9.848, 3.71, 14.531], [1.31, 6.607, 24.192], [7.857, 1.36, 24.557], [10.342, 6.609, 22.798], [10.341, 3.109, 22.8], [5.963, 3.1, 20.794], [2.604, 4.858, 24.568], [1.31, 3.107, 24.193], [0.938, 7.052, 20.097], [0.402, 8.162, 17.418], [8.416, 0.285, 15.63], [7.857, 4.859, 24.555], [6.564, 3.106, 24.187], [3.587, 8.327, 20.941], [9.227, 4.858, 23.085], [2.956, 3.181, 20.039], [5.005, 8.242, 18.679], [7.655, 10.172, 20.557], [0.164, 1.357, 24.613], [9.254, 5.248, 20.939], [1.594, 8.162, 12.011], [5.418, 1.356, 24.618], [2.04, 4.047, 15.61], [6.168, 6.357, 15.336], [1.31, 10.106, 24.193], [0.163, 4.859, 24.614], [2.564, 6.611, 22.611], [8.513, 8.196, 16.526], [2.911, 5.576, 16.938], [4.848, 2.99, 19.148], [5.31, 2.433, 17.146], [10.34, 10.107, 22.802], [3.319, 6.893, 15.694], [3.94, 1.484, 21.024], [5.088, 10.107, 22.805], [6.564, 6.606, 24.186], [2.605, 1.361, 24.569], [5.417, 8.356, 24.618], [7.769, 10.416, 13.719], [9.227, 1.358, 23.085], [1.617, 1.694, 20.156], [2.562, 3.112, 22.61], [7.815, 6.611, 22.6], [7.636, 6.567, 20.298], [0.67, 5.563, 17.665], [2.605, 8.36, 24.567], [3.976, 8.357, 23.095], [8.944, 8.385, 20.908], [10.295, 8.406, 19.248], [5.417, 4.857, 24.618], [7.856, 8.359, 24.554], [6.772, 4.816, 20.496], [2.829, 10.32, 20.419], [10.379, 1.323, 19.351], [0.163, 8.356, 24.615], [5.088, 3.107, 22.805], [4.695, 4.63, 16.986], [6.564, 10.106, 24.187], [9.228, 8.357, 23.084], [1.527, 4.675, 20.375], [3.47, 1.399, 17.087], [2.369, 3.539, 18.128], [5.089, 6.606, 22.803], [3.975, 4.857, 23.096], [2.562, 10.113, 22.611], [3.98, 4.773, 20.988], [7.626, 9.826, 17.057], [0.958, 9.947, 19.677], [3.671, 1.339, 13.184], [9.68, 9.1, 12.219], [0.867, 4.491, 14.076], [8.768, 10.063, 18.703], [4.866, 7.986, 14.393], [9.892, 6.739, 16.576], [6.463, 8.504, 20.09], [3.946, 9.884, 18.908], [10.411, 5.032, 19.44], [1.951, 2.267, 16.622], [6.663, 1.32, 20.475], [7.044, 10.461, 11.869], [6.417, 6.54, 18.442], [1.704, 1.369, 14.95], [5.942, 8.911, 17.044], [6.542, 5.46, 16.832], [9.133, 6.6, 18.856], [8.831, 2.664, 16.182], [9.23, 1.028, 20.929], [6.634, 0.935, 17.498], [7.699, 8.342, 13.564], [5.905, 0.248, 14.228], [9.839, 3.296, 19.056]]}, "structure_after_r2SCAN": {"cell_angstrom": [10.5, 10.5, 30.0], "elements": "O O O O O O Si O Si Si Si O O O O O Si Si Si O O O O O O Si Si Si O O O Si O O O O Si O O O O Si O O O O Si Si O O Si Si O O Si O O O O O Si Si Si Si O O O Si O O O Si O O Hf O O Hf O Hf O O O Hf O Hf O O O O Hf O Hf Hf Hf Hf O O O O O O Hf O O O Hf O Hf O O O O Hf O O Hf Hf O O O Hf O O Hf O Hf O O O Hf Hf O O O Hf Hf O O O O Hf O O Ta O O O Ta O Ca Ta O O Ta Ta O O O O O Ta O Ca O O O O O", "tags": "1011100110110100010100100110001000010111100100001000111100111110010101012111221222212211122121112112112221111211222212122112211221112212211122211111111111111111111111111", "positions_angstrom": [[7.739, 2.212, 10.392], [5.072, 6.774, 6.68], [5.455, 6.267, 10.333], [8.141, 4.091, 12.007], [0.994, 5.595, 12.535], [7.881, 7.636, 6.342], [1.552, 8.604, 6.685], [3.548, 7.925, 9.85], [3.905, 6.333, 9.869], [4.148, 9.952, 6.517], [6.946, 9.681, 10.561], [4.384, 8.734, 12.287], [2.979, 3.093, 6.587], [5.046, 2.551, 15.116], [3.766, 5.393, 8.409], [9.77, 1.144, 8.774], [4.413, 2.364, 6.818], [4.135, 9.179, 10.798], [8.202, 1.289, 9.178], [3.045, 5.797, 11.122], [1.189, 4.68, 8.169], [5.832, 3.13, 6.51], [1.347, 0.26, 12.599], [2.469, 7.542, 7.549], [9.342, 5.638, 5.621], [1.655, 6.596, 11.475], [2.232, 1.439, 13.347], [9.357, 4.074, 6.068], [6.7, 7.83, 8.534], [0.802, 9.751, 7.548], [0.952, 6.745, 10.016], [0.252, 5.694, 9.03], [4.373, 0.968, 5.97], [9.897, 6.681, 8.029], [2.63, 5.498, 6.086], [7.832, 5.731, 9.871], [3.447, 0.871, 8.971], [8.614, 1.693, 12.985], [0.626, 9.886, 10.171], [6.123, 2.477, 12.628], [9.096, 6.459, 12.022], [7.42, 2.819, 6.79], [1.883, 1.278, 8.788], [0.594, 6.204, 15.062], [0.444, 3.66, 5.98], [4.423, 2.023, 8.407], [1.805, 4.212, 6.712], [0.62, 0.262, 8.788], [7.239, 3.57, 16.624], [3.784, 10.035, 8.11], [9.432, 7.019, 6.489], [6.34, 7.835, 6.956], [5.523, 9.439, 9.979], [10.02, 4.693, 10.106], [6.81, 6.928, 9.843], [8.822, 5.466, 16.632], [8.34, 2.939, 5.382], [7.462, 1.465, 7.723], [7.506, 8.084, 10.917], [3.469, 0.179, 10.472], [5.248, 1.679, 13.787], [8.8, 5.166, 11.044], [8.582, 7.934, 12.293], [3.541, 6.37, 7.135], [8.438, 3.956, 7.466], [7.932, 10.212, 9.453], [2.795, 9.296, 5.812], [7.633, 2.542, 12.022], [5.598, 9.187, 6.392], [1.791, 2.965, 13.004], [0.24, 7.899, 5.946], [0.767, 9.524, 11.732], [8.223, 3.109, 22.585], [0.677, 1.574, 17.331], [3.16, 6.467, 20.508], [3.895, 6.739, 18.626], [8.223, 10.11, 22.586], [4.384, 1.355, 23.083], [10.084, 3.661, 14.561], [1.719, 6.604, 24.178], [8.267, 1.357, 24.543], [10.751, 6.606, 22.784], [10.75, 3.106, 22.786], [6.35, 3.086, 20.768], [3.014, 4.855, 24.554], [1.72, 3.104, 24.178], [1.341, 7.038, 20.08], [0.774, 8.16, 17.416], [8.741, 0.221, 15.513], [8.266, 4.856, 24.541], [6.974, 3.103, 24.172], [4.024, 8.306, 20.911], [9.637, 4.855, 23.07], [3.368, 3.179, 19.982], [5.385, 8.225, 18.756], [8.062, 10.164, 20.552], [0.573, 1.354, 24.598], [9.657, 5.264, 20.929], [1.595, 8.147, 12.004], [5.827, 1.354, 24.604], [2.307, 4.024, 15.59], [6.446, 6.461, 15.357], [1.72, 10.103, 24.178], [0.572, 4.856, 24.6], [2.973, 6.608, 22.597], [8.887, 8.224, 16.495], [3.215, 5.568, 16.915], [5.27, 2.98, 19.084], [5.63, 2.456, 17.073], [10.749, 10.104, 22.787], [3.582, 6.838, 15.617], [4.368, 1.505, 21.001], [5.498, 10.104, 22.791], [6.973, 6.603, 24.172], [3.014, 1.358, 24.555], [5.826, 8.353, 24.603], [7.916, 10.449, 13.677], [9.637, 1.355, 23.071], [2.036, 1.695, 20.161], [2.972, 3.109, 22.595], [8.224, 6.608, 22.585], [8.031, 6.558, 20.29], [1.032, 5.558, 17.657], [3.014, 8.357, 24.552], [4.386, 8.354, 23.081], [9.356, 8.39, 20.9], [10.706, 8.416, 19.251], [5.826, 4.854, 24.603], [8.266, 8.356, 24.54], [7.184, 4.794, 20.473], [3.238, 10.336, 20.41], [10.8, 1.34, 19.359], [0.572, 8.353, 24.6], [5.498, 3.104, 22.791], [5.02, 4.655, 16.981], [6.974, 10.103, 24.173], [9.637, 8.354, 23.07], [1.948, 4.67, 20.355], [3.785, 1.353, 17.134], [2.741, 3.538, 18.093], [5.498, 6.603, 22.789], [4.384, 4.854, 23.082], [2.972, 10.11, 22.596], [4.395, 4.751, 20.961], [8.002, 9.844, 17.037], [1.385, 9.951, 19.643], [3.828, 1.248, 13.117], [9.697, 9.144, 12.231], [1.084, 4.454, 14.082], [9.138, 10.064, 18.678], [5.05, 7.971, 14.318], [10.219, 6.751, 16.596], [6.858, 8.482, 20.148], [4.372, 9.904, 18.929], [10.822, 5.045, 19.44], [2.3, 2.235, 16.594], [7.085, 1.317, 20.446], [7.042, 10.48, 11.878], [6.776, 6.53, 18.448], [1.964, 1.317, 14.947], [6.335, 8.971, 17.153], [6.85, 5.492, 16.786], [9.53, 6.615, 18.852], [9.115, 2.526, 16.192], [9.647, 1.008, 20.92], [7.097, 1.059, 17.372], [7.703, 8.362, 13.54], [6.1, 0.347, 14.292], [10.244, 3.304, 19.085]]}, "run_times": ["melt and quench of 2 cells with the learned potential PET-MAD, 64 runs (169 atoms): 2,121 to 4,996 s each on 4 vCPUs (AMD EPYC, Intel Xeon).", "r²SCAN relaxation, 128 runs (169 atoms): 104 to 1,045 s each on 16 vCPUs (AMD EPYC, Intel Xeon).", "HSE06 single point, 4 runs (169 atoms): 406 to 755 s each on 16 vCPUs (AMD EPYC)."]}